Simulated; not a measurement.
{"material": "amorphous Si₆₂Sr₃₂Al₆ oxide", "nominal_atomic_percent": {"Al": 2.26, "O": 62.26, "Si": 23.4, "Sr": 12.08}, "how_its_cells_were_made": "The learned potential PET-MAD-S 1.6 cooled 6 melts of about 99 atoms (starting temperature 3900 to 4300 K) at 86 to 95 K/ps, with its pressure corrected to DFT's, to 45% of their starting temperature, and then to 300 K in a few ps. VASP, in r²SCAN+rVV10 without spin, then relaxed each glass's atoms and volume at 0 K. Springs kept the hot anions from pairing. So fast a quench leaves more disorder than a real glass has, and the composition may really crystallise or unmix.", "cell": "Number 4 of 6. One cell's values scatter about the glass's.", "atoms_in_the_cell": {"Al": 2, "O": 63, "Si": 24, "Sr": 12}, "structure": {"method": "A learned potential's quench, last relaxed in r²SCAN+rVV10 by our DFT code.", "cubic_cell_side_angstrom": 11.363, "positions_angstrom": {"Al": [[3.64, 8.25, 6.52], [1.11, 10.98, 2.08]], "O": [[0.64, 1.46, 5.21], [0.91, 5.62, 1.97], [10.03, 7.68, 1.23], [1.78, 4.49, 6.22], [1.59, 2.78, 8.68], [8.59, 4.51, 4.71], [7.2, 0.03, 1.29], [5.37, 8.49, 6.11], [2.79, 5.28, 3.9], [8.28, 4.88, 7.27], [7.79, 11.35, 4.0], [3.48, 8.86, 8.16], [0.37, 1.22, 2.56], [5.95, 11.31, 9.13], [11.0, 3.05, 0.61], [1.47, 10.19, 3.61], [9.65, 0.95, 1.15], [3.31, 8.3, 3.43], [2.8, 1.63, 3.61], [2.45, 8.65, 10.63], [0.77, 6.68, 5.01], [5.72, 6.3, 10.42], [7.74, 1.59, 7.99], [8.67, 5.53, 9.92], [10.01, 8.39, 9.55], [10.37, 3.89, 8.59], [9.06, 9.98, 0.13], [3.23, 1.24, 7.11], [7.7, 8.25, 7.42], [4.7, 1.94, 2.11], [3.3, 6.64, 6.01], [10.31, 8.82, 6.96], [5.64, 6.6, 7.88], [7.03, 6.51, 5.58], [4.81, 10.84, 1.6], [6.31, 2.53, 9.89], [8.61, 1.73, 5.62], [7.33, 2.57, 3.45], [0.94, 3.51, 3.62], [2.58, 0.24, 1.43], [5.27, 4.6, 2.28], [9.84, 2.83, 3.09], [8.43, 8.97, 4.98], [5.93, 1.28, 5.36], [2.76, 3.74, 1.76], [10.38, 6.31, 7.94], [8.27, 0.85, 10.34], [1.08, 7.79, 8.39], [6.08, 4.16, 5.73], [4.57, 4.33, 8.92], [1.74, 0.21, 9.05], [8.39, 4.68, 2.0], [3.26, 6.51, 9.17], [4.6, 3.57, 0.04], [2.88, 9.61, 5.72], [6.14, 9.17, 0.17], [10.35, 1.03, 7.48], [9.44, 9.75, 2.73], [3.81, 1.78, 9.63], [4.02, 10.94, 3.85], [8.37, 10.71, 6.89], [6.8, 9.26, 2.8], [0.14, 9.9, 1.2]], "Si": [[8.84, 0.91, 7.02], [4.83, 5.97, 9.17], [4.35, 3.46, 1.67], [1.26, 1.92, 3.84], [2.53, 8.04, 9.21], [8.77, 9.18, 6.55], [9.34, 5.13, 8.51], [10.77, 7.87, 8.3], [2.98, 9.72, 4.08], [8.1, 9.83, 3.62], [6.2, 10.08, 1.45], [8.46, 3.72, 3.26], [2.04, 5.82, 5.34], [7.31, 1.42, 4.6], [1.81, 4.59, 2.74], [10.53, 2.14, 1.8], [3.83, 0.58, 2.49], [6.98, 1.13, 9.33], [10.02, 9.25, 1.26], [4.76, 3.03, 9.91], [7.44, 4.91, 5.86], [8.5, 0.11, 0.4], [6.42, 7.44, 6.75], [2.55, 1.51, 8.55]], "Sr": [[4.99, 6.57, 3.7], [1.34, 5.04, 8.46], [5.08, 11.01, 6.79], [11.01, 1.78, 9.73], [6.88, 4.6, 0.2], [3.83, 10.58, 10.67], [10.77, 3.37, 5.98], [4.08, 2.94, 5.51], [7.71, 8.03, 10.15], [0.79, 7.78, 2.92], [0.96, 10.97, 6.71], [10.32, 5.43, 0.61]]}}, "density": {"method": "The volume that VASP's r²SCAN+rVV10 gave after the learned potential's quench.", "known_error": "It was 4% from the measured density (root mean square) in 45 oxide glasses and dense films.", "g_per_cm3": 3.15}, "thermal_conductivity": {"method": "Calculated by the harmonic theory of Allen and Feldman, in r²SCAN+rVV10 without spin, by our plane-wave PAW DFT code. That relaxed the cell's atoms again at its volume, to 0.003 eV/Å, and found its force constants by perturbation theory, at 500 eV and Γ. They were interpolated to 4×4×4 wavevectors, with the long-ranged forces of the Born charges. A mode's diffusivity sums its couplings to the others by the heat flux, and we gave that sum's delta function a Gaussian's standard deviation of 1.3 meV, which is four spacings of the lower half of the modes. The modes have Bose–Einstein statistics, and the structure is frozen at every temperature. Anharmonicity, the long free paths of sound waves, any electrons' heat and a film's interfaces are left out.", "known_error": "It usually reads low, and it failed its check on films. For about 55 bulk oxide glasses at room temperature, it gave a median 0.8 of the measured value, and 0.65 to 1.1 for eight in ten. About a quarter of those were measured as diffusivities, which we multiplied by our own heat capacities. For 19 oxide and nitride films the median was 0.8 too, but that range was 0.5 to 1.6, and it predicted the changes between one laboratory's films no better than assuming none. In–Zn and In–Ga–Zn oxides read 0.45 to 0.75, and no oxide of Hf or Zr could be checked. Other temperatures are nearly unchecked, and the cold values can be much lower still, as Si₃N₄'s was at 100 K.", "cautions": ["Some of these results are doubtful; see the notes after them."], "at_300_k_w_per_m_k": 0.703, "along_x_y_and_z_at_300_k_w_per_m_k": [0.786, 0.68, 0.643], "by_temperature_w_per_m_k": {"100 K": 0.397, "150 K": 0.516, "200 K": 0.599, "250 K": 0.658, "300 K": 0.703, "400 K": 0.766, "500 K": 0.806, "600 K": 0.832}, "notes_on_the_results": {"cautions": ["In this cell, some interpolated modes away from Γ are imaginary, and are left out."]}}, "dielectric_response": {"method": "Perturbation theory in r²SCAN+rVV10 by our DFT code, on a shifted 2×2×2 mesh, with the ions' part from the harmonic modes at Γ. One soft mode can dominate that part in a cell.", "known_error": "These weren't themselves checked against measurements. In 356 oxide cells both constants were a median 2% above those of a method in VASP, whose static constant erred by about 25% against measured oxides. That one was 1.6 to 1.8 times too high for five of nine films with much La or Zr, and only 0.4 to 0.6 of the four highest measured constants, those of Nb₂O₅, SrTa₂O₆, LaLuO₃ and a bismuth borate.", "electronic_dielectric_constant": 2.52, "static_dielectric_constant": 8.49, "mean_born_charges_e": {"Al": 2.62, "O": -1.74, "Si": 3.12, "Sr": 2.42}}, "run_times": ["r²SCAN+rVV10 relaxation, perturbation theory with a field and Allen–Feldman sums in our DFT code (101 atoms): 560 s on 16 vCPUs (AMD EPYC)."]}